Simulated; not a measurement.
{"series": "Responses to fields and strains: Fluorite oxides with 3 Al on cation sites and 3 P on cation sites, in a cell of 32 formula units, stress-free", "what_changes": "the host", "about": "These values are gathered from the members' own records, and the series may have further members that aren't given here. A pair of members is compared in the methods that have both. The methods disagree on it if two put it in opposite orders, each by more than any stated margin, and it's otherwise too close to tell if one is within that margin. Signs are counted likewise. A percentage is null where the mean size is within the margin. Agreement between methods doesn't show that they're right.", "quantities": [{"quantity": "the tetragonal phase's mean static permittivity", "methods_and_checks": ["DFT, for one domain at 0 K, from structures that the learned potential PET-MAD proposed. Each functional has its own relaxations. Against measurements, the static permittivity of stress-free cells in r²SCAN+rVV10 had errors of −31 to +145% (8 values) in HfO2 and its alloys and −11 to +27% (6 values) in ZrO2 and its alloys."], "members": [{"member": "Hf0.5Zr0.5O2", "note": "In every method the tetragonal cell has distorted with the cell's own period, and only 50 to 54% of the Hf and Zr that could have eight bonds keep them. That can halve its permittivity.", "r²SCAN+rVV10": 24.7, "r²SCAN": 25.2, "LDA": 24.7, "HSE06": 24.5}, {"member": "HfO2", "note": "In every method the tetragonal cell has distorted with the cell's own period, and only 50 to 62% of the Hf and Zr that could have eight bonds keep them. That can halve its permittivity. In r²SCAN+rVV10 the tetragonal cell would deform if it were wholly free, so its permittivity is only that of a held cell. The other methods weren't tested for that. The tetragonal phase's ions don't respond linearly to fields of ±1 MV/cm in r²SCAN+rVV10, so its linear values may hold only for much smaller ones."}]}, {"quantity": "the monoclinic phase's mean static permittivity", "methods_and_checks": ["DFT, for one domain at 0 K, from structures that the learned potential PET-MAD proposed. Each functional has its own relaxations. Against measurements, the static permittivity of stress-free cells in r²SCAN+rVV10 had errors of −31 to +145% (8 values) in HfO2 and its alloys and −11 to +27% (6 values) in ZrO2 and its alloys."], "members": [{"member": "Hf0.5Zr0.5O2", "r²SCAN+rVV10": 18.8, "r²SCAN": 19.5, "PBEsol": 19.3, "LDA": 18.0, "HSE06": 18.3}, {"member": "HfO2", "r²SCAN+rVV10": 16.8, "r²SCAN": 17.4, "PBEsol": 17.6, "LDA": 16.5, "HSE06": 17.2}], "agreement": {"margin": 0.2, "all methods": {"on_each_member's_sign": {"agree": 2, "disagree": 0}, "on_each_pair's_order": {"agree": 1, "disagree": 0}}, "r²SCAN against r²SCAN+rVV10": {"on_each_member's_sign": {"agree": 2, "disagree": 0}, "on_each_pair's_order": {"agree": 1, "disagree": 0}, "mean_difference": 0.65, "mean_absolute_difference_as_percent_of_the_mean_size": 3.7, "mean_absolute_difference_in_changes_between_members_as_percent_of_their_mean_size": 5.0}, "PBEsol against r²SCAN+rVV10": {"on_each_member's_sign": {"agree": 2, "disagree": 0}, "on_each_pair's_order": {"agree": 1, "disagree": 0}, "mean_difference": 0.65, "mean_absolute_difference_as_percent_of_the_mean_size": 3.7, "mean_absolute_difference_in_changes_between_members_as_percent_of_their_mean_size": 15.0}, "LDA against r²SCAN+rVV10": {"on_each_member's_sign": {"agree": 2, "disagree": 0}, "on_each_pair's_order": {"agree": 1, "disagree": 0}, "mean_difference": -0.55, "mean_absolute_difference_as_percent_of_the_mean_size": 3.1, "mean_absolute_difference_in_changes_between_members_as_percent_of_their_mean_size": 25.0}, "HSE06 against r²SCAN+rVV10": {"on_each_member's_sign": {"agree": 2, "disagree": 0}, "on_each_pair's_order": {"agree": 1, "disagree": 0}, "mean_difference": -0.05, "mean_absolute_difference_as_percent_of_the_mean_size": 2.5, "mean_absolute_difference_in_changes_between_members_as_percent_of_their_mean_size": 45.0}}}]}